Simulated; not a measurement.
{"material": "amorphous Ge₂₅Sb₁₄Se₅₅Te₆", "nominal_atomic_percent": {"Ge": 25.0, "Sb": 14.0, "Se": 55.0, "Te": 6.0}, "how_its_cells_were_made": "A learned potential (a NEP) cooled 6 melts of about 100 atoms (starting temperature 1200 K) at 0.7 K/ps, under 0.3 GPa, and another, PET-MAD, annealed them. VASP, in r²SCAN+rVV10 without spin, then relaxed each glass's atoms and volume at 0 K. The melts were cooled under a load, which was chosen to bring six trial glasses near their measured densities. So fast a quench leaves more disorder than a real glass has, and the composition may really crystallise or unmix.", "cell": "Number 6 of 6. One cell's values scatter about the glass's.", "atoms_in_the_cell": {"Ge": 25, "Sb": 14, "Se": 55, "Te": 6}, "structure": {"method": "A learned potential's quench, last relaxed in r²SCAN+rVV10 by our DFT code.", "cubic_cell_side_angstrom": 14.429, "positions_angstrom": {"Ge": [[11.53, 5.31, 1.99], [10.86, 13.64, 13.12], [3.18, 8.31, 5.8], [8.67, 5.77, 8.28], [10.15, 11.53, 5.39], [5.23, 6.4, 8.66], [1.57, 6.92, 8.75], [9.13, 14.42, 6.85], [3.49, 4.2, 1.03], [12.9, 6.01, 12.93], [1.22, 12.16, 2.5], [7.07, 3.82, 1.72], [8.46, 0.63, 11.51], [7.8, 7.69, 5.88], [0.58, 0.46, 5.05], [12.11, 8.55, 3.36], [14.3, 4.01, 0.61], [13.52, 2.13, 6.18], [7.14, 10.91, 6.42], [8.05, 11.2, 11.38], [3.4, 14.39, 10.58], [3.98, 0.75, 4.6], [12.39, 10.78, 0.71], [6.48, 2.66, 8.9], [2.26, 3.62, 4.52]], "Sb": [[2.81, 2.55, 8.38], [10.13, 8.96, 12.61], [0.49, 10.18, 6.06], [5.59, 11.15, 13.83], [2.08, 12.63, 13.2], [13.18, 0.37, 14.1], [11.93, 14.16, 9.01], [6.68, 6.81, 0.23], [12.04, 5.56, 5.42], [0.23, 11.52, 9.83], [2.26, 5.48, 11.77], [9.64, 4.49, 11.16], [3.55, 9.1, 2.37], [10.59, 3.03, 0.76]], "Se": [[13.98, 13.03, 3.98], [13.44, 13.47, 11.03], [5.08, 8.52, 4.45], [0.7, 4.9, 9.65], [2.36, 14.37, 6.47], [5.44, 12.5, 6.46], [11.82, 9.86, 5.51], [8.78, 11.24, 13.62], [4.12, 6.19, 14.22], [12.5, 10.07, 12.9], [9.75, 10.0, 10.26], [6.02, 9.95, 11.55], [11.8, 13.04, 1.1], [2.94, 7.74, 10.49], [1.32, 7.99, 4.44], [11.75, 7.02, 0.34], [13.53, 5.27, 3.29], [2.16, 13.81, 1.11], [2.58, 5.35, 2.91], [1.58, 1.73, 3.25], [10.72, 13.78, 4.98], [0.56, 4.07, 6.2], [4.6, 4.18, 9.69], [3.21, 6.21, 7.03], [7.91, 4.45, 14.03], [10.69, 1.26, 10.9], [6.64, 5.96, 2.66], [1.94, 3.0, 14.12], [6.55, 9.04, 7.67], [3.1, 11.33, 3.67], [7.44, 13.26, 10.3], [4.79, 0.68, 8.73], [12.84, 1.96, 1.73], [4.34, 3.07, 5.51], [9.1, 11.92, 7.55], [9.94, 7.44, 7.28], [0.14, 10.23, 1.56], [6.82, 5.41, 6.8], [8.22, 10.62, 4.3], [9.89, 3.78, 8.68], [6.05, 9.5, 1.41], [10.58, 9.87, 1.93], [12.89, 3.64, 12.93], [10.26, 6.56, 3.68], [1.82, 1.66, 10.66], [0.64, 6.83, 13.36], [2.87, 10.07, 7.32], [3.1, 10.31, 13.77], [7.06, 2.5, 11.28], [13.45, 1.8, 8.52], [5.09, 2.52, 1.48], [7.81, 6.28, 10.46], [4.22, 14.08, 12.78], [13.89, 12.36, 7.58], [2.81, 12.15, 10.05]], "Te": [[11.19, 2.81, 5.24], [8.6, 0.42, 14.07], [8.78, 2.39, 2.97], [13.92, 8.19, 7.9], [11.62, 6.77, 10.82], [6.8, 14.29, 5.23]]}}, "density": {"method": "The volume that VASP's r²SCAN+rVV10 gave after the learned potential's quench.", "known_error": "It was about 4% under the measured density in 32 chalcogenide glasses and films.", "g_per_cm3": 4.77}, "thermal_conductivity": {"method": "Calculated by the harmonic theory of Allen and Feldman, in r²SCAN+rVV10 without spin, by our plane-wave PAW DFT code. That relaxed the cell's atoms again at its volume, to 0.003 eV/Å, and found its force constants by perturbation theory, at 300 eV and Γ. They were interpolated to 4×4×4 wavevectors, with the long-ranged forces of the Born charges. A mode's diffusivity sums its couplings to the others by the heat flux, and we gave that sum's delta function a Gaussian's standard deviation of 0.37 meV, which is four spacings of the lower half of the modes. The modes have Bose–Einstein statistics, and the structure is frozen at every temperature. Anharmonicity, the long free paths of sound waves, any electrons' heat and a film's interfaces are left out.", "known_error": "It usually reads low, and it failed its check on changes. For about 35 chalcogenide glasses and films at room temperature, it gave a median of about 0.75 of the measured value, and 0.6 to 1.15 for eight in ten. Most bulk selenides read about 0.7, as did Ge₂Sb₂Te₅, the best-measured film, while one laboratory's films and two Te-rich glasses mostly read high. It followed the changes among bulk Ge–Ga–Se glasses, but among like tellurides it did worse than assuming none. Other temperatures are unchecked, and many such glasses soften or crystallise below 600 K.", "at_300_k_w_per_m_k": 0.167, "along_x_y_and_z_at_300_k_w_per_m_k": [0.179, 0.161, 0.162], "by_temperature_w_per_m_k": {"100 K": 0.151, "150 K": 0.16, "200 K": 0.164, "250 K": 0.166, "300 K": 0.167, "400 K": 0.168, "500 K": 0.169, "600 K": 0.169}}, "dielectric_response": {"method": "Perturbation theory in r²SCAN+rVV10 by our DFT code, on one shifted k-point, with the ions' part from the harmonic modes at Γ. One soft mode can dominate that part in a cell.", "known_error": "These weren't checked against measurements, and defect levels in a quenched cell's gap can inflate them. In 99 chalcogenide cells the electronic constant was a median 6% above that of a method in VASP, and the static one 9%.", "electronic_dielectric_constant": 9.19, "static_dielectric_constant": 26.6, "mean_born_charges_e": {"Ge": 2.42, "Sb": 3.21, "Se": -1.77, "Te": -1.37}}, "run_times": ["r²SCAN+rVV10 relaxation, perturbation theory with a field and Allen–Feldman sums in our DFT code (100 atoms): 1,075 s on 16 vCPUs (AMD EPYC)."]}